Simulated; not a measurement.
{"formula": "Cu3NbS4", "space_group": "P-43m", "property": "point defect", "of": {"defect": "Tm on Cu's site"}, "method": {"name": "r²SCAN supercell at one k-point, searched from several starting structures in PBEsol, corrected for its size, and set against HSE06's band edges, with the 4f electrons of Tm held in the core, as many as Tm³⁺ has", "program": "VASP 6.6.1, with our DFT code for the band edges and the permittivity, and pydefect 0.10.1 for the correction", "known_error": "This sort of defect wasn't checked systematically, but donors' levels deeper than 0.1 eV were 0.4 eV from measured ones on average, and anion vacancies' 0.6 eV; any level at which the 4f shell of Tm gains or loses an electron is missing, and so is any charge that needs one; formation energies were 0.5 eV off for Schottky and Frenkel pairs, nearly all in halides, and a like calculation of neutral oxygen vacancies was 0.8 eV off."}, "notes": ["The 4f electrons of Tm are held in the core, so any band edge, level or trapping that they would bring is left out.", "The remaining notes are on the crystal's structure and ground state.", "r²SCAN puts Cu's and Ag's filled d levels too high, so such a compound's gap is typically 0.6 to 1.1 eV too narrow, and can close."], "caution": "Some of these results are doubtful; see the notes after them.", "values": {"host_band_gap_eV": 2.63, "stable_charges": [2, 1, 0, -1], "transition_levels": [{"charges": "+2/+1", "above_valence_band_eV": 1.15, "below_conduction_band_eV": 1.48}, {"charges": "+1/0", "above_valence_band_eV": 1.81, "below_conduction_band_eV": 0.82}, {"charges": "0/-1", "above_valence_band_eV": 2.41, "below_conduction_band_eV": 0.22}], "formation_energy_with_fermi_level_at_valence_band_top_eV": {"+2": 0.82, "+1": 1.97, "0": 3.78, "-1": 6.18}, "formation_energy_with_fermi_level_in_mid_gap_eV": 3.28, "growth_for_these_energies": {"favours_the_defect": "most", "chemical_potentials_from_elements_at_0_K_eV": {"Tm": -4.74, "Cu": 0.0}, "in_equilibrium_with": ["elemental Cu", "solid Cu₂Nb₃S₆ from our own calculations", "solid Tm₂S₃ from the Materials Project"]}, "unpaired_electrons_outside_4f_shells": {"+2": 0, "+1": 1, "0": 0, "-1": 1}, "capture_of_a_carrier": {"charge_before": 2, "captures": "electron", "zero_phonon_line_eV": 1.48, "relaxation_energy_eV": 0.17, "mean_phonon_energy_meV": 29, "huang_rhys_factor": 5.9, "classical_barrier_to_nonradiative_capture_eV": 2.58, "emission_peak_if_radiative_eV": 1.31, "emission_width_at_300_K_eV": 0.23}}, "structure": {"cell": {"a": 5.485}, "sites": [["Cu", "3c", 0, 0.5, 0.5], ["Nb", "1b", 0.5, 0.5, 0.5], ["S", "4e", 0.2568, 0.2568, 0.2568]], "relaxed_in": "r²SCAN", "starting_structure": "a measured one from the Crystallography Open Database"}, "ground_state": {"method": "r²SCAN", "program": "our DFT code", "energy_above_hull_meV_per_atom": 0, "magnetic_order": "none"}, "notes_on_the_results": {"notes": ["Charges from +2 to −2 were calculated, in a supercell of 48 atoms whose images lie 9.5 Å apart. There, at one mean-value k-point, away from Γ, VASP relaxed 15 defect structures with PBEsol, and then, with r²SCAN, the best at each charge that the defect held. A relaxation stops, often at its first step in the second functional, once it is predicted to gain under 4 meV more in the first or 8 meV in the second, and that gain is counted. One that runs out of steps may have up to 50 meV left. The size correction (after Kumagai and Oba) uses a static permittivity of 6.4.", "Aligned by the mean electrostatic potential, HSE06's valence-band top lies 0.63 eV below r²SCAN's, and its conduction-band bottom 0.17 eV above r²SCAN's, whose gap is 1.83 eV with the supercell's settings. Unless it is said below, a deep level stays put while those edges move, so its depth changes by that edge's shift.", "At a charge of +2, it has 5 S at 2.52 to 2.87 Å and 2 Cu at 3.00 Å, where Cu had 4 S at 2.35 Å and 2 Nb at 2.74 Å (of which 2 Nb are now 3.10 to 3.97 Å away and 1 S is now 4.41 Å away), and lies 2.2 Å off the site. At a charge of +1, with one unpaired electron and 74% of the atoms' spin on one Nb and one Tm, it has 5 S at 2.55 to 2.80 Å, 1 Nb at 2.97 Å and 2 Cu at 3.03 Å, where Cu had 4 S at 2.35 Å and 2 Nb at 2.74 Å (of which 1 Nb is now 3.86 Å away and 1 S is now 4.24 Å away), and lies 2.0 Å off the site. At a charge of 0, it has 4 S at 2.61 Å and 2 Nb at 2.89 Å, where Cu had 4 S at 2.35 Å and 2 Nb at 2.74 Å. At a charge of −1, with one unpaired electron and 87% of the atoms' spin on two Nb and one Tm, it has 4 S at 2.59 Å and 2 Nb at 2.92 Å, where Cu had 4 S at 2.35 Å and 2 Nb at 2.74 Å.", "At a charge of +2 the defect can capture an electron from the conduction-band bottom, which frees 1.48 eV. The atoms then move, by 2.7 amu^½ Å in mass-weighted distance, and give 0.17 eV to phonons, so the emission peaks at 1.31 eV. By the forces that set off that motion, the phonons' mean energy is 29 meV, and so the Huang–Rhys factor is 5.9. That makes the band 0.16 eV wide at half its height in the cold, and 0.23 eV at 300 K. The two states' parabolas cross 2.6 eV up, which is the classical barrier to capture without light. Any error in HSE06's gap passes into these energies. Stiff modes rule the phonons' mean energy, so the Huang–Rhys factor is a lower bound. This isn't the light of a transition within Tm's own d or f shells, which wasn't calculated. In our tests in GaN, this method's emission peaks were 0.15 to 0.9 eV too low.", "These numbers aren't settled, and are only for information. With the Fermi level at the valence-band top, the formation energy came out at 9.54 eV at a charge of −2.", "At a charge of +2 and +1 it has moved so far that it is really an interstitial beside a vacancy. Only the nearest neighbours are listed, so longer bonds may be left out. HSE06 often makes so wide a gap too narrow, by a few tenths of an eV or, in the widest, by over 2 eV, so levels may lie further from one edge or both than is given, and one just inside the true gap may be missed. The edges' error also passes into the formation energies of charged states, and of those with a shallow or localised carrier."]}, "run_times": {"this_property": ["Our DFT code, r²SCAN single point (8 atoms, 54 k-points): 7 s on 4 vCPUs (AMD EPYC).", "Our DFT code, HSE06 single point with band energies (8 atoms, 54 k-points, bands at 5 k-points): 41 s on 16 vCPUs (AMD EPYC).", "Our DFT code, r²SCAN single point with band energies (8 atoms, 108 k-points, bands at 4 k-points): 8 s on 4 vCPUs (AMD EPYC).", "Our DFT code, r²SCAN DFPT Γ-point phonons, permittivity and Born charges with their ground state (8 atoms, 5×5×5 k-mesh, further k-points of its own for the field's response): 19 s on 16 vCPUs (AMD EPYC).", "pydefect, finite-size charge corrections, 16 runs: 2 to 4 s each on 4 vCPUs (AMD EPYC), summing to 47 s.", "Its runs, timed or not, include those on the perfect crystal, and any on an element, but not those behind its hull of competing phases."]}}